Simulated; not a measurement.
{"formula": "MnS", "space_group": "Fm-3m", "property": "relaxed structure and ground state", "method": {"name": "LDA", "program": "dft", "in_general": "The crystal is relaxed with density functional theory in a plane-wave PAW code, using LDA, the local density approximation, with spin. DFT starts from a learned potential's guess (PET-MAD or PET-OMat) where that lies near the starting structure, and from the starting structure too where the guess goes far. A few collinear magnetic orders are tried wherever a moment survives, and the relaxation keeps the starting symmetry unless such an order lowers it. All this is at 0 K, for perfectly ordered crystals, without zero-point energy, spin–orbit coupling, a Hubbard U or long-range dispersion forces.", "caveats": ["The ground state's runs didn't search the filling of the open d or f shell, so a state of lower energy, perhaps with a gap, may have been missed.", "Its PAW files were made for PBE, and in tests two programs' LDA formation energies typically differed by 0.01 eV per atom, and by 0.02 in oxides."]}, "structure": {"cell": {"a": 4.8}, "sites": [["Mn", "4a", 0, 0, 0], ["S", "4b", 0.5, 0.5, 0.5]], "relaxed_in": "LDA", "starting_structure": "a measured one from the Crystallography Open Database", "before_relaxation": {"space_group": "Fm-3m", "cell": {"a": 5.224}, "sites": [["Mn", "4a", 0, 0, 0], ["S", "4b", 0.5, 0.5, 0.5]]}}, "values": {"volume_Å3_per_atom": 13.82, "density_g_per_cm3": 5.23, "formation_energy_eV_per_atom": -0.303, "band_gap_eV": 0.0, "magnetic_order": "ferromagnetic", "net_spin_moment_μB_per_formula_unit": 3.59, "largest_atomic_spin_moment_μB": 3.2}, "measured": ["Measured at an unlisted temperature: a = 5.224 Å (Wyckoff, Crystal Structures, volume 1, 1963; COD 9008675). The relaxed volume is 22.4% smaller."], "notes_on_the_results": {"notes": ["Relaxed MnS: space group Fm-3m, 2 atoms in the primitive cell, 13.82 Å³ per atom, 5.23 g/cm³", "Neighbours: Mn has 6 S at 2.40 Å [MnS₆ octahedron]. S has 6 Mn at 2.40 Å. The shortest Mn–Mn distance is 3.39 Å.", "DFT ends in this structure both from the starting structure and from a learned potential's guess.", "Formation energy: −0.303 eV per atom, from α-Mn (space group I-43m) and orthorhombic S₈ (space group Fddd).", "Magnetism: ferromagnetic, with a net moment of 3.59 μB per formula unit (μ₀M = 1.514 T). The pairs that S bridges at over 140° are Mn–S–Mn at 4.80 Å (180°). The moments within atomic spheres, whose radii are about 0.4 of each atom's shortest bond and so grow with it, are Mn 3.20, S 0.09 μB.", "This is the lowest state found from nine collinear starts. On the structure relaxed from parallel spins, rougher runs with fewer k-points give the states these energies in meV per Mn, by the share of Mn–Mn pairs that are opposed: parallel, 0; 1/4 at 3.39 Å and half at 4.80 Å, +12.7; 2/3 at 3.39 Å and none at 4.80 Å, +51; 1/3 at 3.39 Å and 1/3 at 4.80 Å, +72; half at 3.39 Å and all at 4.80 Å, +90. With each relaxed and with the full k-points, the best other state lies 5.1 meV per Mn higher. The best other state turns over less often than the simplest orders do, as with two layers up and two down, or unevenly, as with one spin in four. The lowest of those simplest orders lies at +46 meV per Mn with the full k-points. The list leaves out further states, from +82 up.", "Band gap (LDA): none, so it is a metal. The density of states at the Fermi level, averaged over about 0.1 eV, is 0.78 per eV per atom. Its spin polarisation is 29%, in favour of the minority spin."]}, "run_times": {"this_calculation": ["LDA single point, 15 runs (spin-polarised): from 1 s (2 atoms, 6×6×6 k-mesh) to 10 s (4 atoms, 864 k-points, light settings) on 4 vCPUs, summing to 58 s.", "LDA single point (8 atoms, 2,000 k-points, spin-polarised): 9 s on 16 vCPUs (AMD EPYC).", "LDA relaxation, 6 runs (spin-polarised): from 6 s (2 atoms, 1,024 k-points, 6 steps) to 28 s (2 atoms, 20×20×20 k-mesh, 4 steps) on 4 vCPUs, summing to 87 s.", "LDA relaxation, 3 runs (spin-polarised): from 14 s (8 atoms, 864 k-points, 4 steps) to 17 s (4 atoms, 3,600 k-points, 5 steps) on 16 vCPUs, summing to 48 s.", "LDA single point with band energies (2 atoms, 20×20×20 k-mesh, bands at 232 k-points, spin-polarised): 4 s on 4 vCPUs (AMD EPYC).", "Together these used 25 vCPU-minutes."]}}